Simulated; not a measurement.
{"series": "Ions by the loss of Cl from ZrClₙ(NMe2), in the gas", "what_changes": "the number of Cl ligands, n", "about": "These values are gathered from the members' own records, and the series may have further members that aren't given here. A pair of members is compared in the methods that have both. The methods disagree on it if two put it in opposite orders, each by more than any stated margin, and it's otherwise too close to tell if one is within that margin. Signs are counted likewise. A percentage is null where the mean size is within the margin. Agreement between methods doesn't show that they're right.", "quantities": [{"quantity": "the threshold at 0 K of dissociative attachment, with the electron on what is lost, in eV", "methods_and_checks": ["A threshold is the least energy that an electron has to bring for the parts at rest, with no barrier or resonance calculated, and a negative one means that the step gives out energy. Single points in PySCF, in a triple-zeta basis with diffuse functions (quadruple zeta for CCSD(T)), on ωB97X-D3(BJ) structures, with a shared spin–orbit shift and, unless the value is vertical, zero-point energy. A member may never have been made. Each ion has the lowest form that any start reached. Other isomers weren't searched for, and may lie lower. Thresholds of attachment aren't checked against measurements."], "members": [{"member": "e⁻ + ZrCl(NMe2) → Zr(NMe2) + Cl⁻", "note": "The methods disagree on the spin of ZrCl(NMe2): the singlet is lower in ωB97M-V, by up to 0.02 eV. The relaxed ZrCl(NMe2) is taken as the triplet in every method. The methods disagree on the spin of Zr(NMe2): the quartet is lower in r²SCAN-D4, by up to 0.06 eV. The relaxed Zr(NMe2) is taken as the doublet in every method.", "ωB97M-V": 1.59, "PBE0-D3(BJ)": 1.89, "r²SCAN-D4": 1.93, "B2GP-PLYP-D3(BJ)": 1.76, "CCSD(T)": 1.56}, {"member": "e⁻ + ZrCl2(NMe2) → ZrCl(NMe2) + Cl⁻", "note": "The methods disagree on the spin of ZrCl(NMe2): the singlet is lower in ωB97M-V, by up to 0.02 eV. The relaxed ZrCl(NMe2) is taken as the triplet in every method.", "ωB97M-V": 1.9, "PBE0-D3(BJ)": 1.85, "r²SCAN-D4": 1.85, "B2GP-PLYP-D3(BJ)": 1.98, "CCSD(T)": 1.97}, {"member": "e⁻ + ZrCl3(NMe2) → ZrCl2(NMe2) + Cl⁻", "ωB97M-V": 1.41, "PBE0-D3(BJ)": 1.44, "r²SCAN-D4": 1.45, "B2GP-PLYP-D3(BJ)": 1.55, "CCSD(T)": 1.48}], "agreement": {"margin": 0.05, "all methods": {"on_each_member's_sign": {"agree": 3, "disagree": 0}, "on_each_pair's_order": {"agree": 2, "disagree": 1}}, "PBE0-D3(BJ) against ωB97M-V": {"on_each_member's_sign": {"agree": 3, "disagree": 0}, "on_each_pair's_order": {"agree": 2, "disagree": 0, "too_close_to_tell": 1}, "mean_difference": 0.0933, "mean_absolute_difference_as_percent_of_the_mean_size": 7.8, "mean_absolute_difference_in_changes_between_members_as_percent_of_their_mean_size": 71.4}, "r²SCAN-D4 against ωB97M-V": {"on_each_member's_sign": {"agree": 3, "disagree": 0}, "on_each_pair's_order": {"agree": 2, "disagree": 1}, "mean_difference": 0.11, "mean_absolute_difference_as_percent_of_the_mean_size": 8.8, "mean_absolute_difference_in_changes_between_members_as_percent_of_their_mean_size": 79.6}, "B2GP-PLYP-D3(BJ) against ωB97M-V": {"on_each_member's_sign": {"agree": 3, "disagree": 0}, "on_each_pair's_order": {"agree": 3, "disagree": 0}, "mean_difference": 0.13, "mean_absolute_difference_as_percent_of_the_mean_size": 8.0, "mean_absolute_difference_in_changes_between_members_as_percent_of_their_mean_size": 18.4}, "CCSD(T) against ωB97M-V": {"on_each_member's_sign": {"agree": 3, "disagree": 0}, "on_each_pair's_order": {"agree": 3, "disagree": 0}, "mean_difference": 0.0367, "mean_absolute_difference_as_percent_of_the_mean_size": 3.5, "mean_absolute_difference_in_changes_between_members_as_percent_of_their_mean_size": 20.4}}}, {"quantity": "the threshold at 0 K of dissociative ionisation, in eV", "methods_and_checks": ["A threshold is the least energy that an electron has to bring for the parts at rest, with no barrier or resonance calculated, and a negative one means that the step gives out energy. Single points in PySCF, in a triple-zeta basis with diffuse functions (quadruple zeta for CCSD(T)), on ωB97X-D3(BJ) structures, with a shared spin–orbit shift and, unless the value is vertical, zero-point energy. A member may never have been made. Each ion has the lowest form that any start reached. Other isomers weren't searched for, and may lie lower. The check that follows covers only the members that are marked as within it. On 16 measured thresholds of dissociative ionisation (of halomethanes, three hydrides and three carbonyls), ωB97M-V is off by a mean of 0.25 eV (2.1%), which passes the limit of 3% that was set beforehand, as do its trends."], "members": [{"member": "e⁻ + ZrCl(NMe2) → Zr(NMe2)⁺ (rearranged) + Cl + 2 e⁻", "note": "Zr(NMe2)⁺ has 1 new Zr–C contact at a bonding distance (2.59 Å) and 1 new Zr–H contact at a bonding distance (2.32 Å). So this value isn't comparable with an intact ion's. The methods disagree on the spin of ZrCl(NMe2): the singlet is lower in ωB97M-V, by up to 0.02 eV. The relaxed ZrCl(NMe2) is taken as the triplet in every method.", "ωB97M-V": 10.92, "PBE0-D3(BJ)": 10.91, "r²SCAN-D4": 10.99, "B2GP-PLYP-D3(BJ)": 10.92, "CCSD(T)": 10.95}, {"member": "e⁻ + ZrCl2(NMe2) → ZrCl(NMe2)⁺ + Cl + 2 e⁻", "ωB97M-V": 11.62, "PBE0-D3(BJ)": 11.56, "r²SCAN-D4": 11.58, "B2GP-PLYP-D3(BJ)": 11.61, "CCSD(T)": 11.64}, {"member": "e⁻ + ZrCl3(NMe2) → ZrCl2(NMe2)⁺ + Cl + 2 e⁻", "ωB97M-V": 11.82, "PBE0-D3(BJ)": 11.74, "r²SCAN-D4": 11.79, "B2GP-PLYP-D3(BJ)": 11.8, "CCSD(T)": 11.82}], "agreement": {"margin": 0.05, "all methods": {"on_each_member's_sign": {"agree": 3, "disagree": 0}, "on_each_pair's_order": {"agree": 3, "disagree": 0}}, "PBE0-D3(BJ) against ωB97M-V": {"on_each_member's_sign": {"agree": 3, "disagree": 0}, "on_each_pair's_order": {"agree": 3, "disagree": 0}, "mean_difference": -0.05, "mean_absolute_difference_as_percent_of_the_mean_size": 0.4, "mean_absolute_difference_in_changes_between_members_as_percent_of_their_mean_size": 7.8}, "r²SCAN-D4 against ωB97M-V": {"on_each_member's_sign": {"agree": 3, "disagree": 0}, "on_each_pair's_order": {"agree": 3, "disagree": 0}, "mean_difference": 0.0, "mean_absolute_difference_as_percent_of_the_mean_size": 0.4, "mean_absolute_difference_in_changes_between_members_as_percent_of_their_mean_size": 12.2}, "B2GP-PLYP-D3(BJ) against ωB97M-V": {"on_each_member's_sign": {"agree": 3, "disagree": 0}, "on_each_pair's_order": {"agree": 3, "disagree": 0}, "mean_difference": -0.01, "mean_absolute_difference_as_percent_of_the_mean_size": 0.1, "mean_absolute_difference_in_changes_between_members_as_percent_of_their_mean_size": 2.2}, "CCSD(T) against ωB97M-V": {"on_each_member's_sign": {"agree": 3, "disagree": 0}, "on_each_pair's_order": {"agree": 3, "disagree": 0}, "mean_difference": 0.0167, "mean_absolute_difference_as_percent_of_the_mean_size": 0.1, "mean_absolute_difference_in_changes_between_members_as_percent_of_their_mean_size": 3.3}}}, {"quantity": "the threshold at 0 K of dissociative attachment, with the electron on what remains, in eV", "methods_and_checks": ["A threshold is the least energy that an electron has to bring for the parts at rest, with no barrier or resonance calculated, and a negative one means that the step gives out energy. Single points in PySCF, in a triple-zeta basis with diffuse functions (quadruple zeta for CCSD(T)), on ωB97X-D3(BJ) structures, with a shared spin–orbit shift and, unless the value is vertical, zero-point energy. A member may never have been made. Each ion has the lowest form that any start reached. Other isomers weren't searched for, and may lie lower. Thresholds of attachment aren't checked against measurements."], "members": [{"member": "e⁻ + ZrCl(NMe2) → Zr(NMe2)⁻ + Cl", "note": "The methods disagree on the spin of ZrCl(NMe2): the singlet is lower in ωB97M-V, by up to 0.02 eV. The relaxed ZrCl(NMe2) is taken as the triplet in every method. In the reference determinant of B2GP-PLYP-D3(BJ), Zr(NMe2)⁻ is a mixture of spins (⟨S²⟩ is 2.20, against 2.00 for a pure triplet), which makes B2GP-PLYP-D3(BJ) less sure.", "ωB97M-V": 4.75, "PBE0-D3(BJ)": 4.85, "r²SCAN-D4": 4.92, "B2GP-PLYP-D3(BJ)": 4.94, "CCSD(T)": 4.66}, {"member": "e⁻ + ZrCl2(NMe2) → ZrCl(NMe2)⁻ + Cl", "ωB97M-V": 4.57, "PBE0-D3(BJ)": 4.67, "r²SCAN-D4": 4.72, "B2GP-PLYP-D3(BJ)": 4.65, "CCSD(T)": 4.49}, {"member": "e⁻ + ZrCl3(NMe2) → ZrCl2(NMe2)⁻ + Cl", "ωB97M-V": 4.17, "PBE0-D3(BJ)": 4.29, "r²SCAN-D4": 4.4, "B2GP-PLYP-D3(BJ)": 4.26, "CCSD(T)": 4.09}], "agreement": {"margin": 0.05, "all methods": {"on_each_member's_sign": {"agree": 3, "disagree": 0}, "on_each_pair's_order": {"agree": 3, "disagree": 0}}, "PBE0-D3(BJ) against ωB97M-V": {"on_each_member's_sign": {"agree": 3, "disagree": 0}, "on_each_pair's_order": {"agree": 3, "disagree": 0}, "mean_difference": 0.107, "mean_absolute_difference_as_percent_of_the_mean_size": 2.4, "mean_absolute_difference_in_changes_between_members_as_percent_of_their_mean_size": 3.4}, "r²SCAN-D4 against ωB97M-V": {"on_each_member's_sign": {"agree": 3, "disagree": 0}, "on_each_pair's_order": {"agree": 3, "disagree": 0}, "mean_difference": 0.183, "mean_absolute_difference_as_percent_of_the_mean_size": 4.1, "mean_absolute_difference_in_changes_between_members_as_percent_of_their_mean_size": 13.8}, "B2GP-PLYP-D3(BJ) against ωB97M-V": {"on_each_member's_sign": {"agree": 3, "disagree": 0}, "on_each_pair's_order": {"agree": 3, "disagree": 0}, "mean_difference": 0.12, "mean_absolute_difference_as_percent_of_the_mean_size": 2.7, "mean_absolute_difference_in_changes_between_members_as_percent_of_their_mean_size": 19.0}, "CCSD(T) against ωB97M-V": {"on_each_member's_sign": {"agree": 3, "disagree": 0}, "on_each_pair's_order": {"agree": 3, "disagree": 0}, "mean_difference": -0.0833, "mean_absolute_difference_as_percent_of_the_mean_size": 1.9, "mean_absolute_difference_in_changes_between_members_as_percent_of_their_mean_size": 1.7}}}]}